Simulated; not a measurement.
{"formula": "Y4PdGe8", "space_group": "Pmm2", "property": "orbital make-up of the electronic states", "method": {"name": "r²SCAN, with Löwdin's projections of the states", "program": "our DFT code", "known_error": "In our tests on 61 crystals, our DFT code and VASP agreed within 0.05 eV on a centre and 1 point on a share nine times in ten, but another choice of orbitals often changes a share by 10 to 60% of itself, and typically moves a centre by 0.1 eV, or by 0.3 for an early metal's d and 0.7 for a metal's p."}, "notes": ["Our DFT code projects the states on free atoms' orbitals, made orthogonal by Löwdin's method, and our own script averages over energy, so counts and shares are approximate.", "A shell's centre is the mean energy of the middle 80% of its filled states, over all its element's atoms, and its marks are the means around their 10% and 90% points. Its count includes its share of the bonds, so a formally empty shell has one too.", "Energies are from the Fermi level, and states are counted down to −12 eV, or −17 for Y 4d, Ge 4s and Ge 4p. A shell may have gaps between its marks, so its centre is a mean and needn't be a level. Weight in a distant band can pull a mark far out, and the centre too.", "Densities of states are of both spins, and are converged to about 5%, except beside narrow peaks and in dips. Those at the Fermi level are averaged over about 0.1 eV, so beside a steep edge they take in its tail.", "The rest of the states lies in shells that aren't named, such as most elements' outer s, or in no orbital, as between the atoms. Most metals' empty p shells aren't projected on, so their neighbours' counts and shares take in part of that weight.", "The d shell of Y is wide enough to take in part of the neighbours' states, so its weight in the filled states and at the Fermi level can be too high."], "structure": {"cell": {"a": 3.952, "b": 4.049, "c": 16.918}, "sites": [["Y", "1a", 0, 0, 0], ["Y", "1b", 0, 0.5, 0.4867], ["Y", "1c", 0.5, 0, 0.2094], ["Y", "1d", 0.5, 0.5, 0.6993], ["Pd", "1a", 0, 0, 0.7753], ["Ge", "1a", 0, 0, 0.3516], ["Ge", "1a", 0, 0, 0.6316], ["Ge", "1b", 0, 0.5, 0.1544], ["Ge", "1b", 0, 0.5, 0.8658], ["Ge", "1c", 0.5, 0, 0.5403], ["Ge", "1c", 0.5, 0, 0.8663], ["Ge", "1d", 0.5, 0.5, 0.0612], ["Ge", "1d", 0.5, 0.5, 0.3447]], "relaxed_in": "r²SCAN", "starting_structure": "a calculated one from the Alexandria database"}, "values": {"filled_shells": {"Y 4d": {"electrons_per_atom": 2.1, "centre_eV": -2.46, "lower_mark_eV": -8.2, "upper_mark_eV": -0.4}, "Pd 4d": {"electrons_per_atom": 9.2, "centre_eV": -3.96, "lower_mark_eV": -5.7, "upper_mark_eV": -2.0}, "Ge 4s": {"electrons_per_atom": 1.4, "centre_eV": -8.37, "lower_mark_eV": -11.0, "upper_mark_eV": -3.7}, "Ge 4p": {"electrons_per_atom": 2.8, "centre_eV": -2.77, "lower_mark_eV": -7.3, "upper_mark_eV": -0.7}}, "states_at_the_fermi_level_per_eV_per_atom": 0.33, "mean_states_per_eV_per_atom_in_ranges_from_the_fermi_level": {"−1.5 to 0 eV": 0.57, "−0.3 to 0 eV": 0.41, "0 to 0.3 eV": 0.3, "0 to 1.5 eV": 0.28}, "shares_at_the_fermi_level_percent": {"Ge 4p": 51, "Y 4d": 38, "Pd 4d": 4, "Ge 4s": 4, "the rest": 3}, "states_at_the_fermi_level_per_eV_per_atom_of_its_element": {"Y 4d": 0.4, "Pd 4d": 0.19, "Ge 4s": 0.022, "Ge 4p": 0.27}}, "ground_state": {"method": "r²SCAN", "program": "our DFT code", "energy_above_hull_meV_per_atom": 51, "magnetic_order": "none"}, "notes_on_the_results": {"notes": ["Within 1.5 eV of the Fermi level the density of states, per eV and atom and averaged over about 0.1 eV, is highest (0.71) at −0.95 eV. Within 1.5 eV of the Fermi level it is lowest (0.21) at +1.00 eV."]}, "run_times": {"this_property": ["Our DFT code, r²SCAN single point with density of states (13 atoms, 243 k-points, 1,088-point k-mesh for the density of states): 77 s on 16 vCPUs (AMD EPYC)."]}}